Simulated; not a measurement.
{"formula": "Rb2ReF7", "space_group": "C2/c", "property": "relaxed structure and formation energy", "method": {"name": "r²SCAN", "program": "dft", "known_error": "On oxides and halides in our tests, it missed measured formation enthalpies by 0.07 eV per atom and volumes by 1% on average. Its competing phases and elements may have used any of our builds. Put on one zero, their energies agreed within 0.13 meV per atom in nine of ten, but about one magnetic run in fifty ended in another state."}, "notes": ["The values with spin–orbit coupling rest on a further run, with no atom moved and the spins started along c. All the others leave it out.", "The hull is built from a list of measured and predicted phases of these elements, in the same method. Most of those were relaxed by a learned potential and then loosely by DFT, which in a few left the potential's cell as it was.", "In our tests the cohesive energies of 22 transition metals missed by 0.4 eV per atom on average, and a compound carries its elements' errors in proportion.", "A label such as F1 counts that element's sites, in the structure's order.", "The formation energy is relative to bcc Rb, hcp Re and F₂ molecules.", "With spin–orbit coupling a gap in r²SCAN is usually too narrow, so it needn't be nearer the real one than the gap without.", "The magnetic orders were compared without spin–orbit coupling, which is strong on Re, and can change which is lowest.", "r²SCAN can choose the wrong magnetic order, or give one to a crystal that really has none."], "caution": "Some of these results are doubtful; see the notes after them.", "structure": {"cell": {"a": 14.236, "b": 6.374, "c": 10.276, "beta": 134.67}, "sites": [["Rb", "8f", 0.1595, 0.1845, 0.2383], ["Re", "4e", 0, 0.7087, 0.25], ["F", "4e", 0, 0.4036, 0.25], ["F", "8f", 0.0828, 0.0414, 0.9073], ["F", "8f", 0.0937, 0.2976, 0.6753], ["F", "8f", 0.1597, 0.3833, 0.9921]], "relaxed_in": "r²SCAN", "before_relaxation": {"source": "a calculated one from the Alexandria database", "space_group": "C2/c", "cell": {"a": 14.222, "b": 6.657, "c": 10.331, "beta": 131.76}, "sites": [["Rb", "8f", 0.1569, 0.1602, 0.236], ["Re", "4e", 0, 0.6946, 0.25], ["F", "4e", 0, 0.3973, 0.25], ["F", "8f", 0.0764, 0.0614, 0.901], ["F", "8f", 0.1094, 0.3038, 0.6956], ["F", "8f", 0.1439, 0.3949, 0.9866]]}}, "values": {"formation_energy_eV_per_atom": -2.743, "energy_above_hull_meV_per_atom": 17, "cohesive_energy_eV_per_atom": 4.26, "band_gap_eV": 2.18, "gap_is_direct": false, "least_direct_gap_eV": 2.2, "density_g_per_cm3": 4.91, "volume_Å3_per_atom": 16.58, "magnetic_order": "antiferromagnetic", "kind_of_order_is_decided_in_this_method": false, "net_moment_μB_per_formula_unit": 0.0, "formation_energy_with_spin_orbit_eV_per_atom": -2.735, "band_gap_with_spin_orbit_eV": 1.89, "dimensions_of_bonding": 3, "is_polar": false, "nearest_neighbours_Å": {"Re–F": 1.94, "Rb–F": 2.74}, "neighbours": {"Rb": "11 F at 2.74 to 3.62 Å [1 more F at 3.79 Å]", "Re": "7 F (3 at 1.94, 2 at 1.95 and 2 at 1.97 Å) [ReF₇ pentagonal bipyramid]", "F1": "1 Re at 1.94 Å and 2 Rb at 2.74 Å", "F2": "1 Re at 1.97 Å and 4 Rb (1 at 2.89, 2 at 2.99 and 1 at 3.62 Å)", "F3": "1 Re at 1.95 Å and 4 Rb at 2.96 to 3.37 Å", "F4": "1 Re at 1.94 Å and 2 Rb at 2.82 and 2.83 Å"}, "shortest_distances_of_other_pairs_Å": {"Rb–Re": 3.84, "Rb–Rb": 4.0}, "lowest_mixture_of_other_formulas": [{"formula": "Rb2ReF8", "space_group": "Pnma", "share_of_atoms": 0.55, "formation_energy_eV_per_atom": -2.737, "structure_is_by_analogy": true}, {"formula": "Rb2ReF6", "space_group": "P-3m1", "share_of_atoms": 0.45, "formation_energy_eV_per_atom": -2.784, "structure_is_from": "the Materials Project"}], "energy_above_that_mixture_meV_per_atom": 15}, "notes_on_the_results": {"notes": ["DFT reaches this structure both by itself and after a learned potential has taken the relaxation's first steps. No distortion of lower symmetry was looked for, except any that an order of spins or orbitals brings, so the crystal may be unstable against one.", "The lowest orders that were compared lie within 1 meV per magnetic atom of each other, so in this method the crystal would order only below about 10 K, if at all, unless other pairs of spins couple more strongly.", "The crystal lies 17 meV per atom above another structure of this formula, one built by analogy with a form of Rb₂TaF₇, in space group Pmmn. That structure has a formation energy of −2.760 eV per atom and 18.2 Å³ per atom, and is listed with 20 atoms in its primitive cell. On its own mesh of k-points, that structure's gap is 2.1 eV in r²SCAN (a full calculation may find another magnetic order, and a gap that differs by about 1 eV).", "The magnetic order is undecided, since the lowest states are too close to rank with confidence.", "The band gap is indirect, from Γ to the zone-boundary point k = (0.5, 0.5, 0). The least direct gap lies at the zone-boundary point k = (0.5, 0.5, 0). Here k is in the reciprocal axes of the conventional cell.", "Without a U, the gap in r²SCAN of a compound with moments on an open d shell can be several times too narrow."]}, "run_times": {"relaxation_and_ground_state": ["The learned potential PET-MAD, first guess at the structure, which DFT may not use (20 atoms): 10 s on 4 vCPUs (Intel Xeon).", "r²SCAN single point, 7 runs (20 atoms): from 10 s (24 k-points, light settings) to 31 s (24 k-points, spin-polarised, light settings) on 4 vCPUs (Intel Xeon), summing to 2.1 min.", "r²SCAN single point, 10 runs (spin-polarised): from 5 s to 26 s (both of those: 40 atoms, 12 k-points, light settings) on 16 vCPUs (AMD EPYC), summing to 2.1 min.", "r²SCAN relaxation, 3 runs (20 atoms, spin-polarised): from 8 s (24 k-points, 2 steps) to 16 s (36 k-points, 6 steps) on 16 vCPUs, summing to 34 s.", "r²SCAN single point with band energies, 3 runs (20 atoms, spin-polarised): from 12 s (24 k-points, bands at 10 k-points) to 49 s (135 k-points, bands at 65 k-points) on 16 vCPUs, summing to 97 s.", "r²SCAN+SOC single point with band energies, 2 runs (20 atoms, 24 k-points): 32 s (bands at 10 k-points) and 32 s (with a search for the band edges over many further k-points) on 16 vCPUs.", "Together these used 95 vCPU-minutes."]}}